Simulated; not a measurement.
{"material": "amorphous SiO₂/largely crystalline HfO₂ with an oxide layer of 75% Ga and 25% W", "family": "dipole layers between amorphous silica and largely crystalline hafnia", "design": {"dopant": "W", "codopant": "Ga", "share": 75}, "added_cations_1e14_per_cm2": {"Ga": 5.44, "W": 1.81}, "method": "Learned potentials made this structure. NEP89 quenched the two films, and PET-MAD relaxed them, and then, with every mass set to 25 u, melted the middle of the stack at 5000 K, held it at 3200 K for 4.5 ps, cooled it to 1400 K in 9 ps and then to 100 K, and relaxed it. r²SCAN at 500 eV (PAW, Γ point, dipole correction) then relaxed it for up to 12 steps, towards 0.12 eV/Å. Atoms tagged 0 stayed where the potentials put them, and those tagged 2 moved as one body. The undoped stacks' and crystalline oxides' values were calculated beforehand in the DFT code, with the same PAW files. A threshold shift is the vacuum step of a blank, which is the same stack with a layer of HfO₂, less this stack's.", "check_against_measurements": "This method missed its check: for six elements, differences between mean shifts were 0.32 V off, where 0.25 was allowed and predicting no change gives 0.44. That supports a large change's direction, and not its size. The other quantities are unchecked. No measured shift was compared for Ga. No measured shift was compared for W.", "limits": "There is no silicon channel, gate metal or fixed charge, and the layer was put at the interface by hand. The potentials have no explicit long-range electrostatics. PET-MAD's energies favour large dipoles more than r²SCAN's do, so it probably exaggerates differences between layers. The slab's free faces can set its gap. The melt's height is fixed by an assumed volume for each oxide, which the added thickness mostly repeats.", "note": "This is one small glass. Its step scatters from glass to glass by 0.6 to 1.2 V, depending on the layer, so only the mean of many is a prediction. A state's shares are as the DFT code divides it among the atoms, and another division would give other shares.", "zero_of_the_shifts": "The blank only adds HfO₂ to HfO₂, which should shift nothing, yet its vacuum step lies 0.26 ± 0.05 V from that of the stack with no layer, for an unknown cause. So the zero of these shifts is unsure by about that much, and those from the blank were mostly more negative than the measured ones.", "threshold_shift_of_all_cells_V": {"mean": 0.185, "standard_error": 0.071, "cells": 127, "mean_from_the_stack_with_no_layer": 0.453}, "r2SCAN": {"vacuum_step_hafnia_less_silica_eV": -2.207, "slab_gap_eV": 3.305, "highest_filled_state_shares": {"O": 0.94, "Si": 0.01, "Hf": 0.03, "W": 0.0, "Ga": 0.02}, "lowest_empty_state_shares": {"O": 0.38, "Si": 0.01, "Hf": 0.04, "W": 0.56, "Ga": 0.02}, "threshold_shift_V": 1.459, "largest_force_left_eV_per_angstrom": 0.092, "dopants": {"Ga": {"effective_coordination_number": 3.89, "oxygen_bond_angstrom": 1.853, "share_of_its_oxygens_on_Si": 0.23, "share_of_its_oxygens_on_Hf": 0.64}, "W": {"effective_coordination_number": 4.76, "oxygen_bond_angstrom": 1.839, "share_of_its_oxygens_on_Si": 0.22, "share_of_its_oxygens_on_Hf": 0.33}}, "Si_O_Si_bridges": 46, "oxygens_on_one_Si": 5, "O_O_bonds": 0}, "structure_from_the_learned_potentials": {"cell_angstrom": [10.5, 10.5, 29.0], "elements": "O Si Si O Si Si O O O O O O O O Si Si O Si O O Si O Si O O O O O O O O O Si Si Si Si O Si O O O O O O O O O Si Si Si O O Si O Si Si Si O O Si O Si O O O O O O O O Si O O O O Hf O Hf Hf O O Hf O O Hf O O O O O O O O O Hf O O O O Hf Hf O Hf Hf Hf O O Hf O Hf O O Hf Hf Hf O Hf O Hf Hf O Hf O O O O O O O O O O O O Hf O O Hf O O Hf Hf O O W W O O O O Ga O O O Ga O O Ga O O O Ga O O O Ga Ga", "tags": "00111101010010011110101010000111100000111001111110000100010111100000100121211221211121122222111212121221122221222221121211111112212111122221121211111111111111111111111", "positions_angstrom": [[3.792, 8.636, 7.658], [7.759, 6.128, 5.924], [9.77, 0.996, 9.345], [5.561, 9.493, 12.178], [10.434, 8.738, 8.867], [1.514, 10.129, 10.853], [2.529, 9.743, 5.728], [4.03, 5.262, 9.843], [0.84, 8.974, 7.532], [9.648, 7.369, 8.896], [9.82, 1.981, 8.06], [0.315, 0.647, 6.04], [0.845, 8.804, 10.224], [5.934, 2.507, 5.634], [5.158, 8.145, 8.399], [5.794, 0.773, 11.369], [8.221, 3.449, 11.981], [3.165, 1.224, 9.098], [4.438, 1.33, 12.087], [5.305, 6.587, 8.016], [0.179, 0.505, 13.686], [7.894, 6.068, 7.536], [4.942, 5.278, 11.186], [7.062, 10.428, 5.588], [6.069, 2.217, 10.395], [6.581, 5.103, 5.476], [7.075, 1.338, 7.786], [5.059, 8.904, 5.351], [7.426, 7.683, 5.515], [4.957, 8.234, 9.957], [3.11, 8.645, 11.84], [6.152, 10.446, 9.975], [7.969, 4.926, 11.301], [0.003, 4.905, 6.063], [1.467, 10.311, 6.813], [2.9, 5.617, 5.857], [6.392, 8.9, 7.656], [5.436, 4.038, 5.942], [4.355, 4.038, 12.033], [4.837, 6.711, 11.982], [8.628, 1.507, 10.343], [0.161, 3.307, 5.91], [8.515, 2.015, 5.737], [6.459, 5.051, 10.729], [1.209, 10.172, 12.581], [0.591, 0.886, 10.303], [3.054, 2.516, 10.115], [8.438, 1.886, 11.887], [6.084, 1.295, 9.041], [7.073, 1.446, 6.168], [10.377, 5.223, 7.662], [4.625, 1.343, 8.366], [3.629, 8.592, 6.022], [8.868, 5.106, 9.923], [6.535, 8.962, 6.017], [9.963, 1.967, 6.44], [4.356, 5.309, 8.281], [2.307, 2.666, 12.732], [9.2, 5.596, 5.342], [3.541, 2.665, 11.697], [2.947, 10.489, 10.166], [4.643, 8.264, 11.513], [9.401, 9.993, 8.872], [1.372, 5.433, 5.389], [4.016, 4.548, 5.27], [2.956, 5.472, 7.483], [5.168, 4.098, 7.557], [2.117, 0.875, 7.887], [9.669, 1.399, 12.812], [3.246, 7.139, 5.45], [9.157, 5.873, 8.515], [7.142, 0.924, 12.416], [4.299, 7.488, 23.73], [3.52, 3.066, 15.314], [0.801, 10.302, 23.685], [6.084, 10.483, 19.528], [4.341, 9.131, 20.014], [0.801, 3.682, 22.195], [4.301, 8.934, 22.208], [9.352, 3.675, 18.15], [6.053, 5.097, 21.713], [2.724, 5.172, 19.617], [0.818, 7.516, 16.291], [6.371, 9.221, 17.962], [4.3, 3.681, 22.197], [0.72, 9.305, 19.976], [6.134, 3.501, 18.107], [6.053, 10.347, 21.723], [0.8, 5.048, 23.67], [7.798, 10.301, 23.684], [7.803, 5.048, 23.67], [2.551, 5.096, 21.714], [7.758, 1.226, 19.246], [9.897, 10.162, 14.811], [2.482, 0.198, 19.616], [7.798, 2.244, 23.726], [9.456, 9.386, 17.814], [7.798, 7.488, 23.728], [5.177, 0.864, 17.589], [6.05, 6.344, 23.3], [4.989, 9.738, 16.445], [4.298, 2.242, 23.728], [0.801, 8.935, 22.21], [7.797, 6.818, 14.312], [4.242, 2.513, 18.338], [2.551, 2.567, 21.913], [9.551, 7.821, 21.918], [7.8, 8.935, 22.209], [9.549, 10.348, 21.728], [6.074, 4.932, 19.601], [6.05, 7.821, 21.917], [2.55, 10.348, 21.726], [9.55, 6.342, 23.3], [9.549, 1.1, 23.309], [2.55, 6.343, 23.3], [1.146, 7.623, 13.558], [7.973, 7.931, 18.106], [0.8, 2.244, 23.724], [9.586, 0.203, 19.572], [6.05, 1.096, 23.307], [2.579, 9.336, 18.076], [9.341, 5.112, 19.556], [5.844, 6.651, 14.582], [4.31, 3.814, 20.079], [4.329, 1.215, 19.903], [2.504, 1.498, 18.046], [7.86, 9.255, 20.062], [9.549, 2.569, 21.914], [4.304, 10.3, 23.682], [3.62, 8.893, 14.881], [4.301, 5.047, 23.67], [9.864, 6.899, 18.765], [4.532, 6.254, 19.395], [9.709, 5.987, 14.849], [0.787, 8.214, 18.137], [9.551, 5.096, 21.712], [6.048, 2.568, 21.914], [7.799, 3.683, 22.195], [2.551, 7.822, 21.918], [1.294, 1.272, 14.558], [0.856, 2.78, 18.18], [2.55, 1.098, 23.308], [0.782, 4.266, 19.879], [0.8, 7.488, 23.729], [0.958, 6.401, 14.83], [1.944, 3.057, 14.632], [1.256, 4.663, 14.014], [6.194, 10.14, 15.07], [2.715, 3.962, 18.08], [7.943, 1.567, 16.347], [7.805, 2.554, 17.854], [8.161, 5.922, 12.518], [4.586, 7.773, 17.015], [2.132, 6.922, 18.919], [4.281, 7.024, 15.339], [8.097, 8.513, 13.451], [7.784, 3.936, 20.184], [9.286, 0.38, 16.379], [7.487, 6.233, 19.112], [0.947, 3.218, 16.184], [10.26, 1.127, 17.759], [6.892, 9.772, 13.493], [2.759, 6.076, 15.355], [7.934, 7.401, 16.3], [0.769, 1.421, 19.951], [3.833, 7.863, 18.711], [2.481, 8.925, 13.492]]}, "structure_after_r2SCAN": {"cell_angstrom": [10.5, 10.5, 29.0], "elements": "O Si Si O Si Si O O O O O O O O Si Si O Si O O Si O Si O O O O O O O O O Si Si Si Si O Si O O O O O O O O O Si Si Si O O Si O Si Si Si O O Si O Si O O O O O O O O Si O O O O Hf O Hf Hf O O Hf O O Hf O O O O O O O O O Hf O O O O Hf Hf O Hf Hf Hf O O Hf O Hf O O Hf Hf Hf O Hf O Hf Hf O Hf O O O O O O O O O O O O Hf O O Hf O O Hf Hf O O W W O O O O Ga O O O Ga O O Ga O O O Ga O O O Ga Ga", "tags": "00111101010010011110101010000111100000111001111110000100010111100000100121211221211121122222111212121221122221222221121211111112212111122221121211111111111111111111111", "positions_angstrom": [[3.792, 8.636, 7.658], [7.759, 6.128, 5.924], [9.775, 0.998, 9.338], [5.608, 9.48, 12.18], [10.435, 8.735, 8.867], [1.533, 10.147, 10.812], [2.529, 9.743, 5.728], [4.044, 5.26, 9.846], [0.84, 8.974, 7.532], [9.646, 7.367, 8.911], [9.82, 1.981, 8.06], [0.315, 0.647, 6.04], [0.864, 8.812, 10.214], [5.934, 2.507, 5.634], [5.158, 8.145, 8.399], [5.849, 0.813, 11.353], [8.206, 3.474, 11.992], [3.168, 1.232, 9.082], [4.486, 1.333, 12.077], [5.305, 6.587, 8.016], [0.243, 0.57, 13.635], [7.894, 6.068, 7.536], [4.946, 5.292, 11.194], [7.062, 10.428, 5.588], [6.083, 2.247, 10.373], [6.581, 5.103, 5.476], [7.075, 1.338, 7.786], [5.059, 8.904, 5.351], [7.426, 7.683, 5.515], [5.016, 8.239, 9.958], [3.149, 8.67, 11.788], [6.187, 10.466, 9.975], [7.994, 4.938, 11.279], [0.003, 4.905, 6.063], [1.467, 10.311, 6.813], [2.9, 5.617, 5.857], [6.392, 8.9, 7.656], [5.436, 4.038, 5.942], [4.374, 4.038, 12.036], [4.822, 6.718, 11.994], [8.659, 1.549, 10.337], [0.161, 3.307, 5.91], [8.515, 2.015, 5.737], [6.47, 5.088, 10.762], [1.256, 10.23, 12.539], [0.611, 0.896, 10.272], [3.078, 2.527, 10.098], [8.477, 1.924, 11.877], [6.085, 1.305, 9.034], [7.073, 1.446, 6.168], [10.377, 5.223, 7.662], [4.625, 1.343, 8.366], [3.629, 8.592, 6.022], [8.865, 5.071, 9.892], [6.535, 8.962, 6.017], [9.963, 1.967, 6.44], [4.356, 5.309, 8.281], [2.349, 2.62, 12.692], [9.2, 5.596, 5.342], [3.589, 2.66, 11.664], [2.971, 10.502, 10.149], [4.682, 8.271, 11.505], [9.402, 9.991, 8.887], [1.372, 5.433, 5.389], [4.016, 4.548, 5.27], [2.956, 5.472, 7.483], [5.168, 4.098, 7.557], [2.117, 0.875, 7.887], [9.743, 1.489, 12.78], [3.246, 7.139, 5.45], [9.157, 5.873, 8.515], [7.196, 0.943, 12.392], [4.365, 7.699, 23.536], [3.586, 3.061, 15.309], [0.867, 10.514, 23.491], [6.146, 10.691, 19.327], [4.394, 9.332, 19.833], [0.867, 3.894, 22.001], [4.367, 9.145, 22.014], [9.408, 3.887, 17.961], [6.119, 5.309, 21.52], [2.79, 5.36, 19.429], [0.983, 7.538, 16.178], [6.429, 9.389, 17.813], [4.366, 3.893, 22.003], [0.8, 9.508, 19.786], [6.199, 3.692, 17.896], [6.119, 10.559, 21.53], [0.866, 5.259, 23.476], [7.864, 10.513, 23.49], [7.869, 5.26, 23.476], [2.617, 5.308, 21.52], [7.816, 1.426, 19.05], [9.942, 10.215, 14.733], [2.56, 0.388, 19.415], [7.864, 2.455, 23.532], [9.542, 9.566, 17.649], [7.864, 7.7, 23.535], [5.226, 1.032, 17.388], [6.116, 6.555, 23.106], [5.042, 9.872, 16.286], [4.365, 2.453, 23.534], [0.867, 9.147, 22.016], [7.982, 6.877, 14.224], [4.291, 2.702, 18.082], [2.617, 2.779, 21.719], [9.617, 8.033, 21.724], [7.866, 9.146, 22.015], [9.615, 10.559, 21.534], [6.138, 5.114, 19.403], [6.116, 8.032, 21.723], [2.616, 10.56, 21.532], [9.616, 6.554, 23.106], [9.615, 1.312, 23.115], [2.616, 6.555, 23.106], [1.204, 7.664, 13.448], [8.048, 8.123, 17.959], [0.866, 2.456, 23.531], [9.656, 0.395, 19.393], [6.116, 1.308, 23.113], [2.666, 9.521, 17.869], [9.399, 5.315, 19.374], [6.024, 6.777, 14.488], [4.372, 4.003, 19.868], [4.401, 1.423, 19.682], [2.544, 1.686, 17.86], [7.937, 9.465, 19.885], [9.616, 2.78, 21.721], [4.37, 10.511, 23.488], [3.714, 9.001, 14.757], [4.368, 5.259, 23.476], [9.944, 7.108, 18.639], [4.6, 6.442, 19.24], [9.87, 5.976, 14.774], [0.864, 8.383, 17.951], [9.617, 5.308, 21.519], [6.115, 2.78, 21.72], [7.865, 3.894, 22.002], [2.617, 8.034, 21.724], [1.335, 1.328, 14.553], [0.908, 2.973, 18.033], [2.616, 1.31, 23.114], [0.843, 4.459, 19.703], [0.866, 7.7, 23.535], [1.108, 6.422, 14.709], [2.031, 3.104, 14.555], [1.451, 4.719, 13.839], [6.359, 10.181, 14.998], [2.756, 4.165, 17.885], [8.011, 1.764, 16.158], [7.871, 2.759, 17.656], [8.283, 5.953, 12.456], [4.691, 7.899, 16.872], [2.207, 7.13, 18.789], [4.431, 7.134, 15.198], [8.266, 8.557, 13.324], [7.843, 4.127, 19.994], [9.321, 0.546, 16.235], [7.557, 6.408, 18.923], [0.967, 3.399, 16.027], [10.295, 1.33, 17.601], [6.992, 9.745, 13.409], [2.934, 6.148, 15.182], [8.11, 7.53, 16.183], [0.838, 1.619, 19.783], [3.905, 8.046, 18.543], [2.519, 8.984, 13.422]]}, "run_times": ["melt and quench of 2 cells with the learned potential PET-MAD, 64 runs (167 atoms): 2,090 to 6,713 s each on 4 vCPUs (AMD EPYC, Intel Xeon).", "r²SCAN relaxation, 127 runs (167 atoms): 114 to 1,337 s each on 16 vCPUs (AMD EPYC, Intel Xeon).", "HSE06 single point, 4 runs (167 atoms): 432 to 1,443 s each on 16 vCPUs (AMD EPYC, Intel Xeon)."]}